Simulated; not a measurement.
{"formula": "Lu3IrO7", "space_group": "P2_1/m", "property": "surface energy and band edges", "of": {"face": "(1 1 -1)", "terminations": ["O (out of LuIrO2), with LuO (out of LuO2) at 0.80 Å, 2 O at 1.03 Å, Lu at 1.15 Å and O at 1.92 Å beneath it as cut", "O, with O (out of LuO2) at 0.42 Å, LuIrO (out of LuIrO2) at 1.33 Å and LuO2 at 2.18 Å beneath it as cut"]}, "method": {"name": "r²SCAN on a slab", "program": "dft"}, "notes": ["The cut isn't flat, but goes round some atoms.", "The cut breaks 21.7 Lu–O (2.22 to 2.47 Å) and 1.6 Ir–O (1.96 Å) bonds per nm², for the two new faces together.", "The slab's two sides differ, so its energy and stress are their means, and any pair of numbers is in the order of the terminations.", "The slab is bare and stoichiometric. A learned potential (PET-OMat) chose its cut and starting positions, from which r²SCAN relaxed it, with its middle held.", "The values leave out spin–orbit coupling.", "The remaining notes are on the crystal's structure and ground state.", "The magnetic orders were compared without spin–orbit coupling, which is strong on Ir, and can change which is lowest.", "r²SCAN can choose the wrong magnetic order, or give one to a crystal that really has none."], "caution": "The crystal's structure or ground state is in some doubt; see the notes after the results.", "values": {"mean_surface_energy_J_per_m2": null, "ionisation_energy_eV": null, "electron_affinity_eV": null}, "structure": {"cell": {"a": 6.183, "b": 7.213, "c": 6.373, "beta": 109.15}, "sites": [["Lu", "2a", 0, 0, 0], ["Lu", "2e", 0.0655, 0.25, 0.5127], ["Lu", "2e", 0.5134, 0.25, 0.0568], ["Ir", "2d", 0.5, 0, 0.5], ["O", "2e", 0.146, 0.25, 0.872], ["O", "2e", 0.4047, 0.25, 0.3895], ["O", "2e", 0.8931, 0.25, 0.16], ["O", "4f", 0.1861, 0.539, 0.4603], ["O", "4f", 0.4164, 0.5346, 0.1698]], "relaxed_in": "r²SCAN", "starting_structure": "a guess, made by putting other elements into another crystal's structure, and relaxing or resizing it with learned potentials", "slab": {"atoms": 220, "thickness_A": 20.9, "surface_cell": {"a": 9.63, "b": 13.92, "gamma": 106.1}}}, "ground_state": {"method": "r²SCAN", "program": "dft", "energy_above_hull_meV_per_atom": 33, "magnetic_order": "antiferromagnetic"}, "notes_on_the_results": {"notes": ["The slab, or the cell that it's set against, may not have kept the crystal's state of spins and orbitals, since the slab has under a quarter of that cell's gap. More than 3.5 Å below the face, neighbouring atoms move 0.5 Å against each other as the slab relaxes, so it may no longer be a piece of this crystal. So its figures are unreliable, and none is given as a value.", "The remaining notes are on the crystal's structure and ground state.", "The crystal's relaxation began in space group Cmcm with 22 atoms in the primitive cell, and didn't keep that symmetry.", "The pattern of the opposed spins is in doubt, since the order that was lowest in rougher runs seems to lack a change of structure by which the ground state gained.", "Against the structure on which the magnetic orders were first compared, the lowest one's relaxation strains the crystal by up to 1.9% and shifts atoms by up to 0.16 Å.", "The ground state's band edges weren't searched for again with spin–orbit coupling, so its gap with that may be too wide.", "Without a U, the gap in r²SCAN of a compound with moments on an open d shell can be several times too narrow.", "By the formula's charges, its Ir has four 5d electrons, and in an octahedron spin–orbit coupling usually leaves such an ion with no moment (J = 0). So the real crystal may well have no moments on Ir, and no order of them. In our tests K₂OsBr₆ and Ba₂YIrO₆ kept their moments even with the coupling, though both are really non-magnetic (Warzanowski et al., doi:10.1103/PhysRevB.108.125120, 2023; and Hammerath et al., arXiv:1707.06027, 2017)."], "on_the_method": {"known_error": "None applies, since it gives no value."}}, "run_times": {"this_property": ["The learned potential PET-OMat, first guess at the structure, which DFT may not use (44 atoms): 7 s on 4 vCPUs (AMD EPYC).", "The learned potential PET-OMat, screening and relaxations of candidate slabs, 6 runs: from 16 s (at most 96 atoms) to 12 min (at most 164 atoms, 5 faces) on 16 vCPUs, summing to 39 min.", "r²SCAN single point, 18 runs (spin-polarised): from 32 s (44 atoms, 60 k-points) to 28 min (132 atoms, 40 k-points, cell with vacuum) on 16 vCPUs (Intel Xeon), summing to 2.5 h.", "r²SCAN single point, 9 runs (spin-polarised, cell with vacuum): from 13 min (88 atoms, 72 k-points) to 48 min (220 atoms, 24 k-points) on 32 vCPUs (Intel Xeon), summing to 3.6 h.", "r²SCAN relaxation in a fixed cell, 6 runs (spin-polarised, cell with vacuum): from 4.4 min (44 atoms, 16 k-points, 9 steps) to 28 min (132 atoms, 6 k-points, 17 steps) on 16 vCPUs (Intel Xeon), summing to 90 min.", "r²SCAN relaxation in a fixed cell, 2 runs (12 k-points, spin-polarised, cell with vacuum): 18 min (132 atoms, 7 steps) and 49 min (220 atoms, 11 steps) on 32 vCPUs (Intel Xeon).", "r²SCAN single point with band energies, 3 runs (spin-polarised): from 16 s (44 atoms, 18 k-points, bands at 1 k-point) to 25 min (132 atoms, 15 k-points, bands at 17 k-points, cell with vacuum) on 16 vCPUs (Intel Xeon), summing to 26 min.", "r²SCAN single point with band energies, 2 runs (spin-polarised, cell with vacuum): 18 min (88 atoms, 72 k-points, bands at 20 k-points) and 85 min (220 atoms, 24 k-points, bands at 14 k-points) on 32 vCPUs (Intel Xeon).", "HSE06 single point with band energies (44 atoms, 18 k-points, bands at 5 k-points, spin-polarised): 3.4 min on 32 vCPUs (Intel Xeon).", "HSE06 single point (44 atoms, 12 k-points, spin-polarised, cell with vacuum): 13 min on 16 vCPUs (Intel Xeon).", "Together these used 291 vCPU-hours.", "These runs were for 6 cuts of its faces together."]}}